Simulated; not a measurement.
{"material": "amorphous SiO₂/largely crystalline HfO₂ with an oxide layer of 50% La and 50% Sr", "family": "dipole layers between amorphous silica and largely crystalline hafnia", "design": {"dopant": "La", "codopant": "Sr", "share": 50}, "added_cations_1e14_per_cm2": {"La": 3.63, "Sr": 3.63}, "method": "Learned potentials made this structure. NEP89 quenched the two films, and PET-MAD relaxed them, and then, with every mass set to 25 u, melted the middle of the stack at 5000 K, held it at 3200 K for 4.5 ps, cooled it to 1400 K in 9 ps and then to 100 K, and relaxed it. r²SCAN at 500 eV (PAW, Γ point, dipole correction) then relaxed it for up to 12 steps, towards 0.12 eV/Å. Atoms tagged 0 stayed where the potentials put them, and those tagged 2 moved as one body. The undoped stacks' and crystalline oxides' values were calculated beforehand in the DFT code, with the same PAW files. A threshold shift is the vacuum step of a blank, which is the same stack with a layer of HfO₂, less this stack's.", "check_against_measurements": "This method missed its check: for six elements, differences between mean shifts were 0.32 V off, where 0.25 was allowed and predicting no change gives 0.44. That supports a large change's direction, and not its size. The other quantities are unchecked. Measured with Sr alone, in other stacks: the most negative of five caps of unknown dose (Kirsch et al., Applied Physics Letters, 2008), whose shifts were 0.25 to 0.6 V in size (Sivasubramani et al., VLSI Symposium 2007).", "limits": "There is no silicon channel, gate metal or fixed charge, and the layer was put at the interface by hand. The potentials have no explicit long-range electrostatics. PET-MAD's energies favour large dipoles more than r²SCAN's do, so it probably exaggerates differences between layers. The slab's free faces can set its gap. The melt's height is fixed by an assumed volume for each oxide, which the added thickness mostly repeats.", "note": "This is one small glass. Its step scatters from glass to glass by 0.6 to 1.2 V, depending on the layer, so only the mean of many is a prediction. A state's shares are as the DFT code divides it among the atoms, and another division would give other shares.", "zero_of_the_shifts": "The blank only adds HfO₂ to HfO₂, which should shift nothing, yet its vacuum step lies 0.26 ± 0.05 V from that of the stack with no layer, for an unknown cause. So the zero of these shifts is unsure by about that much, and those from the blank were mostly more negative than the measured ones.", "threshold_shift_of_all_cells_V": {"mean": -0.976, "standard_error": 0.083, "cells": 127, "mean_from_the_stack_with_no_layer": -0.716}, "r2SCAN": {"vacuum_step_hafnia_less_silica_eV": 0.028, "slab_gap_eV": 3.845, "highest_filled_state_shares": {"O": 0.95, "Si": 0.0, "Hf": 0.04, "Sr": 0.01, "La": 0.0}, "lowest_empty_state_shares": {"O": 0.63, "Si": 0.14, "Hf": 0.02, "Sr": 0.06, "La": 0.15}, "threshold_shift_V": -1.718, "largest_force_left_eV_per_angstrom": 0.067, "dopants": {"La": {"effective_coordination_number": 3.67, "oxygen_bond_angstrom": 2.321, "share_of_its_oxygens_on_Si": 0.36, "share_of_its_oxygens_on_Hf": 0.5}, "Sr": {"effective_coordination_number": 5.41, "oxygen_bond_angstrom": 2.529, "share_of_its_oxygens_on_Si": 0.45, "share_of_its_oxygens_on_Hf": 0.5}}, "Si_O_Si_bridges": 44, "oxygens_on_one_Si": 8, "O_O_bonds": 0}, "structure_from_the_learned_potentials": {"cell_angstrom": [10.5, 10.5, 29.0], "elements": "O O O O O O O O O Si O O Si Si O Si Si Si O O O O O O O Si O O O O O Si O O O O O O O O O O Si Si Si O Si O O O Si O O O Si Si O O Si Si Si O Si O Si Si O O Si O Si Si O Hf O O O O O O O Hf Hf O O O Hf Hf O Hf O O O Hf Hf O Hf O O O Hf O O O O O O Hf O O O O Hf O O Hf O Hf Hf O O O O Hf O Hf O O O O O Hf O Hf Hf O Hf Hf O Hf O Hf O O Sr O Sr O Sr O O La Sr O O O La La O La O O", "tags": "100100010010101110101101110110001101111000110010000000101110111110110000222121121221112121122211111112121211212221111122122112111222221221222122111111111111111111", "positions_angstrom": [[2.068, 2.332, 10.006], [7.977, 2.748, 6.695], [0.426, 9.484, 7.278], [0.13, 6.333, 11.796], [2.584, 2.646, 5.568], [4.185, 0.449, 6.029], [9.515, 9.741, 5.091], [1.362, 5.707, 9.583], [2.039, 4.202, 7.594], [7.746, 1.691, 7.891], [10.44, 1.197, 11.061], [6.371, 1.012, 7.434], [2.506, 0.945, 9.273], [0.568, 9.525, 5.651], [6.477, 4.59, 12.318], [5.346, 5.184, 9.506], [10.474, 5.459, 10.417], [9.56, 9.828, 8.065], [6.335, 10.248, 10.214], [1.297, 8.131, 5.154], [8.97, 5.915, 9.906], [4.038, 0.561, 9.524], [8.597, 4.931, 5.454], [0.825, 7.473, 14.016], [7.515, 2.045, 9.477], [1.445, 1.921, 14.092], [0.085, 3.268, 6.066], [7.288, 7.148, 12.824], [6.104, 6.344, 10.39], [8.351, 9.051, 7.31], [9.152, 0.88, 7.895], [5.559, 10.349, 6.687], [4.155, 3.502, 13.053], [0.273, 9.1, 11.93], [2.138, 6.81, 7.329], [1.655, 10.214, 9.917], [9.661, 9.498, 9.638], [5.923, 2.08, 11.607], [1.512, 2.626, 12.565], [9.245, 4.48, 8.038], [2.243, 1.184, 7.72], [7.773, 6.522, 7.405], [0.866, 7.662, 12.419], [3.967, 8.07, 11.998], [9.147, 3.828, 6.529], [1.614, 5.299, 5.271], [5.244, 3.516, 11.921], [8.038, 7.598, 5.068], [1.598, 0.23, 5.318], [6.657, 4.666, 8.664], [1.607, 3.85, 6.076], [4.051, 5.562, 8.588], [10.165, 6.702, 6.434], [6.602, 9.758, 5.547], [6.984, 1.154, 10.751], [1.216, 6.734, 5.994], [0.022, 1.118, 14.056], [4.25, 9.119, 13.157], [4.972, 9.73, 9.503], [2.69, 1.112, 6.151], [6.262, 6.225, 12.05], [2.414, 7.549, 11.947], [0.223, 10.132, 10.684], [4.366, 8.568, 10.473], [0.895, 2.515, 11.09], [8.066, 5.465, 8.585], [4.703, 4.074, 10.484], [8.004, 0.734, 11.886], [8.619, 6.443, 6.032], [5.19, 9.317, 7.919], [2.451, 5.576, 8.342], [8.099, 9.102, 5.698], [5.561, 3.995, 22.115], [4.091, 7.496, 23.502], [2.795, 2.249, 23.877], [1.651, 5.649, 20.282], [5.238, 9.245, 23.928], [5.97, 2.538, 16.432], [9.703, 1.9, 16.833], [8.09, 3.997, 21.925], [6.826, 5.724, 20.306], [6.677, 5.745, 22.405], [1.426, 2.249, 22.402], [1.756, 2.293, 20.188], [4.067, 8.135, 16.389], [9.268, 6.074, 19.524], [1.428, 9.247, 22.4], [0.478, 9.452, 18.533], [10.489, 2.245, 23.929], [3.204, 0.564, 19.713], [4.395, 0.901, 18.034], [2.796, 9.25, 23.874], [2.794, 5.752, 23.876], [4.091, 0.496, 23.505], [8.157, 4.239, 19.838], [1.791, 3.95, 18.126], [0.44, 5.587, 18.488], [3.97, 6.04, 19.295], [10.284, 5.974, 16.692], [6.929, 7.297, 17.876], [9.461, 0.247, 15.499], [2.841, 7.497, 21.917], [1.579, 9.363, 20.287], [5.236, 5.745, 23.927], [1.827, 0.573, 18.152], [8.045, 5.748, 23.881], [10.026, 0.773, 19.354], [5.767, 2.297, 18.551], [0.311, 3.998, 22.115], [6.873, 9.25, 20.261], [0.312, 7.498, 22.114], [10.489, 9.247, 23.928], [9.342, 7.497, 23.507], [7.288, 3.892, 18.098], [9.925, 3.732, 19.077], [3.13, 4.009, 19.744], [9.116, 8.955, 19.063], [7.884, 2.94, 16.291], [4.09, 3.995, 23.505], [8.091, 0.497, 21.923], [0.356, 9.584, 16.498], [8.047, 2.249, 23.882], [8.092, 7.496, 21.923], [0.563, 2.228, 18.4], [3.818, 5.11, 15.527], [6.678, 2.248, 22.407], [4.026, 9.159, 19.544], [7.225, 0.777, 18.12], [8.458, 9.088, 15.004], [2.84, 0.498, 21.919], [5.563, 0.498, 22.115], [9.343, 0.496, 23.506], [0.312, 0.497, 22.111], [1.426, 5.749, 22.401], [2.856, 7.576, 19.836], [5.237, 2.246, 23.932], [6.679, 9.247, 22.405], [8.149, 0.313, 19.781], [5.565, 7.496, 22.114], [9.341, 3.996, 23.509], [8.046, 9.25, 23.88], [7.779, 7.459, 19.634], [2.838, 3.998, 21.921], [10.488, 5.748, 23.93], [5.657, 9.406, 17.704], [1.362, 7.547, 18.42], [3.638, 2.622, 16.128], [4.684, 6.623, 12.428], [6.825, 9.605, 13.29], [7.926, 1.433, 14.884], [8.24, 4.393, 15.034], [9.064, 6.77, 15.103], [8.576, 2.836, 13.031], [7.189, 2.284, 20.235], [2.585, 0.889, 14.574], [10.46, 3.857, 10.875], [2.574, 9.097, 15.219], [5.086, 5.881, 17.246], [4.336, 2.268, 20.158], [2.661, 5.06, 13.808], [4.454, 3.822, 18.201], [1.542, 3.282, 14.949]]}, "structure_after_r2SCAN": {"cell_angstrom": [10.5, 10.5, 29.0], "elements": "O O O O O O O O O Si O O Si Si O Si Si Si O O O O O O O Si O O O O O Si O O O O O O O O O O Si Si Si O Si O O O Si O O O Si Si O O Si Si Si O Si O Si Si O O Si O Si Si O Hf O O O O O O O Hf Hf O O O Hf Hf O Hf O O O Hf Hf O Hf O O O Hf O O O O O O Hf O O O O Hf O O Hf O Hf Hf O O O O Hf O Hf O O O O O Hf O Hf Hf O Hf Hf O Hf O Hf O O Sr O Sr O Sr O O La Sr O O O La La O La O O", "tags": "100100010010101110101101110110001101111000110010000000101110111110110000222121121221112121122211111112121211212221111122122112111222221221222122111111111111111111", "positions_angstrom": [[2.068, 2.435, 9.933], [7.977, 2.748, 6.695], [0.426, 9.484, 7.278], [0.116, 6.502, 11.732], [2.584, 2.646, 5.568], [4.185, 0.449, 6.029], [9.515, 9.741, 5.091], [1.369, 5.744, 9.572], [2.039, 4.202, 7.594], [7.746, 1.691, 7.891], [10.418, 1.333, 10.971], [6.371, 1.012, 7.434], [2.517, 1.016, 9.28], [0.568, 9.525, 5.651], [6.494, 4.719, 12.305], [5.353, 5.208, 9.508], [10.48, 5.552, 10.412], [9.56, 9.828, 8.065], [6.339, 10.335, 10.206], [1.297, 8.131, 5.154], [8.973, 5.958, 9.878], [4.057, 0.64, 9.499], [8.597, 4.931, 5.454], [0.884, 7.612, 13.945], [7.522, 2.094, 9.459], [1.468, 2.122, 14.034], [0.085, 3.268, 6.066], [7.242, 7.304, 12.773], [6.116, 6.398, 10.343], [8.351, 9.051, 7.31], [9.152, 0.88, 7.895], [5.559, 10.349, 6.687], [4.208, 3.616, 13.114], [0.266, 9.262, 11.95], [2.138, 6.81, 7.329], [1.66, 10.307, 9.943], [9.681, 9.535, 9.64], [6.009, 2.188, 11.65], [1.626, 2.684, 12.468], [9.245, 4.48, 8.038], [2.243, 1.184, 7.72], [7.773, 6.522, 7.405], [0.88, 7.814, 12.358], [3.949, 8.176, 11.941], [9.147, 3.828, 6.529], [1.614, 5.299, 5.271], [5.277, 3.607, 11.966], [8.038, 7.598, 5.068], [1.598, 0.23, 5.318], [6.657, 4.666, 8.664], [1.607, 3.85, 6.076], [4.051, 5.562, 8.588], [10.165, 6.702, 6.434], [6.602, 9.758, 5.547], [7.015, 1.224, 10.76], [1.216, 6.734, 5.994], [0.002, 1.393, 13.97], [4.211, 9.219, 13.101], [4.987, 9.805, 9.488], [2.69, 1.112, 6.151], [6.249, 6.34, 12.01], [2.398, 7.672, 11.814], [0.206, 10.255, 10.676], [4.38, 8.637, 10.424], [0.916, 2.616, 11.045], [8.066, 5.465, 8.585], [4.721, 4.117, 10.512], [8.053, 0.784, 11.864], [8.619, 6.443, 6.032], [5.19, 9.317, 7.919], [2.451, 5.576, 8.342], [8.099, 9.102, 5.698], [5.64, 4.64, 21.984], [4.17, 8.14, 23.372], [2.875, 2.893, 23.747], [1.723, 6.28, 20.156], [5.317, 9.89, 23.797], [5.972, 3.1, 16.321], [9.77, 2.296, 16.732], [8.17, 4.642, 21.794], [6.894, 6.355, 20.173], [6.757, 6.39, 22.275], [1.506, 2.893, 22.272], [1.81, 2.914, 20.057], [4.194, 8.603, 16.381], [9.324, 6.692, 19.386], [1.507, 9.892, 22.27], [0.54, 10.064, 18.441], [10.568, 2.89, 23.798], [3.248, 1.183, 19.608], [4.466, 1.493, 17.962], [2.876, 9.895, 23.744], [2.874, 6.396, 23.746], [4.17, 1.14, 23.374], [8.206, 4.866, 19.699], [1.834, 4.551, 18.006], [0.512, 6.179, 18.398], [4.039, 6.636, 19.17], [10.372, 6.476, 16.588], [6.974, 7.883, 17.765], [9.458, 0.579, 15.453], [2.92, 8.142, 21.787], [1.651, 9.982, 20.161], [5.315, 6.389, 23.797], [1.879, 1.187, 18.025], [8.124, 6.393, 23.751], [10.104, 1.385, 19.288], [5.798, 2.927, 18.469], [0.39, 4.643, 21.985], [6.942, 9.891, 20.115], [0.391, 8.142, 21.984], [10.568, 9.892, 23.797], [9.421, 8.142, 23.377], [7.338, 4.47, 17.954], [9.964, 4.334, 18.934], [3.176, 4.628, 19.62], [9.157, 9.596, 18.896], [7.914, 3.296, 16.236], [4.169, 4.639, 23.375], [8.17, 1.142, 21.793], [0.438, 10.043, 16.406], [8.126, 2.894, 23.752], [8.172, 8.141, 21.793], [0.608, 2.825, 18.271], [3.761, 5.616, 15.385], [6.758, 2.892, 22.277], [4.084, 9.783, 19.433], [7.32, 1.446, 17.974], [8.497, 9.388, 14.944], [2.92, 1.142, 21.788], [5.642, 1.142, 21.985], [9.423, 1.14, 23.376], [0.391, 1.142, 21.981], [1.505, 6.393, 22.271], [2.938, 8.187, 19.703], [5.317, 2.891, 23.802], [6.758, 9.891, 22.274], [8.218, 0.953, 19.658], [5.644, 8.141, 21.984], [9.42, 4.641, 23.379], [8.126, 9.894, 23.75], [7.845, 8.085, 19.502], [2.918, 4.642, 21.79], [10.567, 6.392, 23.8], [5.732, 10.008, 17.617], [1.438, 8.157, 18.291], [3.659, 3.02, 16.052], [4.659, 6.722, 12.345], [6.794, 9.748, 13.294], [7.895, 1.736, 14.875], [8.364, 4.672, 14.91], [9.058, 7.025, 14.997], [8.57, 2.998, 12.979], [7.242, 2.914, 20.116], [2.584, 1.101, 14.573], [10.48, 3.969, 10.9], [2.548, 9.312, 15.22], [5.148, 6.419, 17.099], [4.39, 2.901, 20.061], [2.653, 5.296, 13.687], [4.468, 4.4, 18.059], [1.537, 3.523, 14.828]]}, "run_times": ["melt and quench of 2 cells with the learned potential PET-MAD, 64 runs (162 atoms): 2,197 to 5,242 s each on 4 vCPUs (AMD EPYC, Intel Xeon).", "r²SCAN relaxation, 128 runs (162 atoms): 117 to 1,333 s each on 16 vCPUs (AMD EPYC, Intel Xeon).", "HSE06 single point, 4 runs (162 atoms): 443 to 691 s each on 16 vCPUs (AMD EPYC)."]}